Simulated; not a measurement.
{"formula": "GeSb2Se4", "space_group": "R-3m", "property": "surface energy and band edges", "of": {"face": "(1 0 -1 10)", "termination": "Se, with Sb at 0.17 Å beneath it as cut"}, "method": {"name": "r²SCAN+rVV10 on a slab, with HSE06 for the band edges that are marked so", "program": "dft", "known_error": "In our tests on ten faces, ionisation energies were on average 0.4 eV off in HSE06 and 0.8 in r²SCAN, and up to 1.1 and 1.7 too low (MgO), and seven faces' affinities 0.3 and 0.4 eV off on average, and up to 0.9 and 1.2; the surface energy is untested."}, "notes": ["Layers, chains or molecules can stay where the learned potential left them, with forces under the limit, so the outer atoms' moves are unsure.", "The cut breaks 5.8 Sb–Se (2.78 to 3.00 Å) and 2.9 Ge–Se (2.81 Å) bonds per nm², for the two new faces together.", "The slab is bare and stoichiometric. A learned potential (PET-OMat) chose its cut and starting positions, from which r²SCAN+rVV10 relaxed it, with its middle held. A reconstruction may have been missed.", "The values leave out spin–orbit coupling."], "caution": "Some of these results are doubtful; see the notes after them.", "values": {"surface_energy_J_per_m2": 0.3, "ionisation_energy_eV": 4.52, "electron_affinity_eV": 4.25, "ionisation_energy_hse06_eV": 4.56, "electron_affinity_hse06_eV": 4.15, "gap_at_face_eV": 0.26, "tensile_surface_stress_averaged_over_directions_N_per_m": 0.0, "outer_atoms_move_out_from_slab_middle_A": {"Se": -0.09}}, "structure": {"cell": {"a": 4.009, "c": 38.682}, "sites": [["Ge", "3a", 0, 0, 0], ["Sb", "6c", 0, 0, 0.4236], ["Se", "6c", 0, 0, 0.1302], ["Se", "6c", 0, 0, 0.2923]], "relaxed_in": "r²SCAN+rVV10", "starting_structure": "a calculated one from the Open Quantum Materials Database", "slab": {"atoms": 49, "thickness_A": 18.1, "surface_cell": {"a": 4.01, "b": 17.33, "gamma": 90.0}}}, "ground_state": {"method": "r²SCAN+rVV10", "program": "dft", "energy_above_hull_meV_per_atom": 30, "magnetic_order": "none"}, "notes_on_the_results": {"notes": ["The surface stress isn't converged with thickness: a thinner slab gives 0.2 N/m.", "The remaining notes are on the crystal's structure and ground state.", "In r²SCAN+rVV10, a gap as narrow as this crystal's is often half the real one, or less."]}, "run_times": {"this_property": ["The learned potential PET-OMat, first guess at the structure, which DFT may not use (7 atoms): 10 s on 4 vCPUs (AMD EPYC).", "The learned potential PET-OMat, screening and relaxations of candidate slabs, 2 runs (at most 128 atoms): 46 s (1 face) and 4.0 min (15 faces) on 16 vCPUs (AMD EPYC).", "r²SCAN+rVV10 relaxation in a fixed cell (7 atoms, 36 k-points, cell with vacuum, 4 steps): 11 s on 4 vCPUs (AMD EPYC).", "r²SCAN+rVV10 relaxation in a fixed cell, 3 runs (cell with vacuum): from 10 s (14 atoms, 36 k-points, 4 steps) to 78 s (49 atoms, 12 k-points, 8 steps) on 16 vCPUs (AMD EPYC), summing to 2.4 min.", "r²SCAN+rVV10 single point, 6 runs: from 6 s (7 atoms, 16 k-points, cell with vacuum) to 39 s (35 atoms, 4 k-points, cell with vacuum) on 4 vCPUs (AMD EPYC), summing to 89 s.", "r²SCAN+rVV10 single point, 2 runs (14 k-points, cell with vacuum): 30 s (35 atoms) and 55 s (49 atoms) on 16 vCPUs (AMD EPYC).", "r²SCAN+rVV10 single point with band energies, 2 runs (cell with vacuum): 8 s (14 atoms, 49 k-points, bands at 16 k-points) and 86 s (49 atoms, 14 k-points, bands at 21 k-points) on 16 vCPUs (AMD EPYC).", "r²SCAN+rVV10 single point with band energies, 2 runs (7 atoms, bands at 1 k-point): 7 s (100 k-points) and 7 s (98 k-points) on 4 vCPUs (AMD EPYC).", "HSE06 single point with band energies, 2 runs (7 atoms, 100 k-points): 23 s (bands at 3 k-points) and 30 s (bands at 5 k-points) on 16 vCPUs (AMD EPYC).", "HSE06 single point, 2 runs (cell with vacuum): 12 s (7 atoms, 16 k-points) and 1.7 min (35 atoms, 4 k-points) on 16 vCPUs (AMD EPYC).", "Together these used 3.6 vCPU-hours.", "These runs were for 2 cuts of its faces together."]}}